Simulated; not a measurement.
{"formula": "Li3AlF6", "space_group": "Pna2_1", "property": "point defect", "of": {"defect": "Mg on Li's site", "site": ["Li", "4a", 0.1041, 0.0474, 0]}, "method": {"name": "r²SCAN supercell at one k-point, searched from several starting structures in PBEsol, corrected for its size, and set against HSE06's band edges", "program": "VASP 6.6.1, with our DFT code for the band edges and the permittivity, and pydefect 0.10.1 for the correction"}, "notes": ["The remaining notes are on the crystal's structure and ground state.", "The gap of a halide in r²SCAN is typically 25 to 35% too narrow, by our tests."], "caution": "Some of these results are doubtful; see the notes after them.", "values": {"host_band_gap_eV": 10.7, "stable_charges": null, "transition_levels": [{"charges": "+1/0", "above_valence_band_eV": null, "below_conduction_band_eV": null}, {"charges": "0/-1", "above_valence_band_eV": null, "below_conduction_band_eV": null}], "formation_energy_with_fermi_level_at_valence_band_top_eV": {"+1": -6.44, "0": null, "-1": 11.67}, "formation_energy_with_fermi_level_in_mid_gap_eV": -1.09, "growth_for_these_energies": {"favours_the_defect": "most", "chemical_potentials_from_elements_at_0_K_eV": {"Mg": -1.03, "Li": -1.1}, "in_equilibrium_with": ["elemental Al", "solid MgF₂ from the Materials Project"]}, "unpaired_electrons": {"+1": 0, "0": 1, "-1": 0}}, "structure": {"cell": {"a": 9.433, "b": 8.188, "c": 4.853}, "sites": [["Li", "4a", 0.1041, 0.0474, 0], ["Li", "4a", 0.1253, 0.6452, 0.4892], ["Li", "4a", 0.1464, 0.4517, 0.994], ["Al", "4a", 0.1285, 0.2597, 0.496], ["F", "4a", 0.0127, 0.4101, 0.6645], ["F", "4a", 0.0241, 0.257, 0.1847], ["F", "4a", 0.0279, 0.0971, 0.6445], ["F", "4a", 0.2255, 0.4334, 0.356], ["F", "4a", 0.237, 0.2659, 0.8009], ["F", "4a", 0.2458, 0.1173, 0.3221]], "relaxed_in": "r²SCAN", "starting_structure": "a calculated one from the Materials Project"}, "ground_state": {"method": "r²SCAN", "program": "our DFT code", "energy_above_hull_meV_per_atom": 0, "magnetic_order": "none"}, "notes_on_the_results": {"notes": ["Charges from +1 to −1 were calculated, in a supercell of 80 atoms whose images lie 9.5 Å apart. There, at one mean-value k-point, away from Γ, VASP relaxed 14 defect structures with PBEsol, and then, with r²SCAN, the best at each charge that the defect held. A relaxation stops, often at its first step in the second functional, once it is predicted to gain under 4 meV more in the first or 8 meV in the second, and that gain is counted. One that runs out of steps may have up to 50 meV left. The size correction (after Kumagai and Oba) uses a static permittivity of 6.8 to 7.7 by axis. Of three sites it is on the one that is lowest at a charge of +1, by 0.07 and 0.12 eV in PBEsol. Its other charges were started only there, and on another site its levels may differ.", "Aligned by the mean electrostatic potential, HSE06's valence-band top lies 1.13 eV below r²SCAN's, and its conduction-band bottom 0.28 eV above r²SCAN's, whose gap is 9.29 eV with the supercell's settings. Unless it is said below, a deep level stays put while those edges move, so its depth changes by that edge's shift.", "The charges' crossing (+1/−1) lies 9.05 eV above the valence-band top.", "At a charge of +1, it has 6 F at 1.92 to 2.14 Å, where Li had 5 F at 1.86 to 2.13 Å. At a charge of −1, it has 4 F at 1.93 to 2.15 Å, where Li had 5 F at 1.86 to 2.13 Å (of which 1 F is now 2.71 Å away), and lies 0.6 Å off the site, and one F atom has moved 1.8 Å off its site. At a charge of 0 the defect has the localised electron. 31% of its orbital is on one Al, with 38% in all on three F and 10% on one Mg nearby. The Al's 6 bonds to F, of 1.79 to 1.84 Å, lengthen by between 0.02 and 0.84 Å. The Al moves 0.20 Å relative to those neighbours.", "The following capture's numbers are only for information, and aren't settled, since the energy of one of its two charges isn't. At a charge of 0 the defect can capture a hole from the valence-band top, which frees 8.64 eV. The atoms then move, by 6.2 amu^½ Å in mass-weighted distance, and give 4.48 eV to phonons, so the emission peaks at 4.16 eV. Of that relaxation, 0.80 eV is the correction for the cell's size, mostly for the ions' polarisation beyond it. The motion and its forces are only those within the cell. By the forces that set off that motion, the phonons' mean energy is 45 meV, and so the Huang–Rhys factor is 100. That makes the band 1.05 eV wide at half its height in the cold, and 1.26 eV at 300 K. The two states' parabolas cross 0.97 eV up, which is the classical barrier to capture without light. Any error in HSE06's gap passes into these energies.", "At a charge of 0 the electron is loosely trapped. In our tests such ones came out up to 1.1 eV deeper than in HSE06, so that charge's energy and levels aren't settled.", "These numbers aren't settled, and are only for information. The charges that came out stable are +1, 0 and −1. With the Fermi level at the valence-band top, the formation energy came out at 2.19 eV at a charge of 0. A localised carrier's energy is from an orbital of the distorted cell without it, and moves with its band edge from r²SCAN to HSE06. Counted from the valence-band top, the runs put the level (+1/0) at 8.64 eV and the level (0/−1) at 9.47 eV.", "F₂ is taken as no richer than at 1000 K and 1 bar, and all else is at 0 K. With the Fermi level less than 6.44 eV above the valence-band top its energy is below zero, so it would form until it had pushed the Fermi level back.", "Only the nearest neighbours are listed, so longer bonds may be left out. HSE06 often makes so wide a gap too narrow, by a few tenths of an eV or, in the widest, by over 2 eV, so levels may lie further from one edge or both than is given, and one just inside the true gap may be missed. The edges' error also passes into the formation energies of charged states, and of those with a shallow or localised carrier.", "Another form of this crystal is 2 meV per atom lower, so this one may be unstable to a distortion that this supercell can't hold."], "on_the_method": {"known_error": "Twenty donors' levels were 0.15 eV from measured ones on average, but the seven deeper than 0.1 eV were 0.4 off and the worst 1.4; formation energies were 0.5 eV off for Schottky and Frenkel pairs, nearly all in halides, and a like calculation of neutral oxygen vacancies was 0.8 eV off."}}, "run_times": {"this_property": ["Our DFT code, r²SCAN single point (40 atoms, 45 k-points): 24 s on 4 vCPUs (Intel Xeon).", "Our DFT code, HSE06 single point (40 atoms, 16 k-points): 1.8 min on 16 vCPUs (AMD EPYC).", "Our DFT code, r²SCAN single point with band energies (40 atoms, 54 k-points, bands at 4 k-points): 10 s on 16 vCPUs (AMD EPYC).", "Our DFT code, r²SCAN DFPT Γ-point phonons, permittivity and Born charges with their ground state (40 atoms, 45 k-points, further k-points of its own for the field's response): 2.6 min on 16 vCPUs (AMD EPYC).", "pydefect, finite-size charge corrections, 21 runs: 2 to 4 s each on 4 vCPUs, summing to 49 s.", "Its runs, timed or not, include those on the perfect crystal, and any on an element, but not those behind its hull of competing phases."]}}